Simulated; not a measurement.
{"formula": "HgSe", "space_group": "P3_221", "property": "point defect", "of": {"defect": "interstitial Hg"}, "method": {"name": "r²SCAN+rVV10 supercell at one k-point, searched from several starting structures in PBEsol, corrected for its size, and set against HSE06's band edges", "program": "VASP 6.6.1, with our DFT code for the band edges and the permittivity, and pydefect 0.10.1 for the correction", "known_error": "This sort of defect wasn't checked systematically, but donors' levels deeper than 0.1 eV were 0.4 eV from measured ones on average, and anion vacancies' 0.6 eV; formation energies were 0.5 eV off for Schottky and Frenkel pairs, nearly all in halides, and a like calculation of neutral oxygen vacancies was 0.8 eV off."}, "notes": ["Charges from +2 to 0 were calculated, in a supercell of 54 atoms whose images lie 12.3 Å apart. There, at one mean-value k-point, away from Γ, VASP relaxed eight defect structures with PBEsol, and then, with r²SCAN+rVV10, the best at each charge that the defect held. A relaxation stops, often at its first step in the second functional, once it is predicted to gain under 4 meV more in the first or 8 meV in the second, and that gain is counted. One that runs out of steps may have up to 50 meV left. The size correction (after Kumagai and Oba) uses a static permittivity of 20 to 29 by axis.", "Only the nearest neighbours are listed, so longer bonds may be left out.", "The remaining notes are on the crystal's structure and ground state.", "Without spin–orbit coupling, a narrow gap in r²SCAN+rVV10 of a compound of Sb, Te, Hg or Tl can be too wide as well as too narrow."], "caution": "Some of these results are doubtful; see the notes after them.", "values": {"host_band_gap_eV": 1.42, "stable_charges": [2, 1, 0], "further_charges_may_be_stable": true, "transition_levels": [{"charges": "+2/+1", "above_valence_band_eV": 1.36, "below_conduction_band_eV": 0.06, "kind": "shallow donor"}, {"charges": "+1/0", "above_valence_band_eV": 1.37, "below_conduction_band_eV": 0.05}], "formation_energy_with_fermi_level_at_valence_band_top_eV": {"+2": -0.52, "+1": 0.84, "0": 2.21}, "formation_energy_with_fermi_level_in_mid_gap_eV": 0.91, "growth_for_these_energies": {"favours_the_defect": "most", "chemical_potentials_from_elements_at_0_K_eV": {"Hg": 0.0}, "in_equilibrium_with": ["elemental Hg"]}, "opposite_growth": {"chemical_potentials_from_elements_at_0_K_eV": {"Hg": -0.51}, "in_equilibrium_with": ["elemental Se"], "adds_to_formation_energy_eV": 0.51}}, "structure": {"cell": {"a": 4.299, "c": 9.793}, "sites": [["Hg", "3a", 0.3041, 0, "2/3"], ["Se", "3b", 0.4857, 0, "1/6"]], "relaxed_in": "r²SCAN+rVV10", "starting_structure": "a calculated one from the Materials Project"}, "ground_state": {"method": "r²SCAN+rVV10", "program": "our DFT code", "energy_above_hull_meV_per_atom": 0, "magnetic_order": "none"}, "notes_on_the_results": {"notes": ["Aligned by the mean electrostatic potential, HSE06's valence-band top lies 0.24 eV below r²SCAN+rVV10's, and its conduction-band bottom 0.16 eV above r²SCAN+rVV10's, whose gap is 1.02 eV with the supercell's settings. These values leave out spin–orbit coupling, which narrows the ground state's gap by 0.02 eV. Unless it is said below, a deep level stays put while those edges move, so its depth changes by that edge's shift.", "The level (+2/+1) is shallow: no deeper state of its electron was found by a search that began in PBEsol, and a hydrogen-like model with a calculated band mass of 0.57 free-electron masses binds it by roughly 0.06 eV. At a charge of 0 the electron has a wide orbital made of the band's own states, so that electron's energy is counted from the conduction-band bottom, and moves with it from r²SCAN to HSE06.", "At a charge of +2, it has 3 Se at 2.55 to 2.99 Å and 2 Hg at 2.96 to 3.11 Å, and one Hg atom has moved 1.3 Å away from it. At a charge of 0, it has 2 Se at 2.62 Å and 2 Hg at 2.89 to 2.95 Å, and 2 Hg atoms have moved 0.8 Å away from it.", "No run was made at a negative charge, since the search stops where PBEsol shows no level of the defect's own for more electrons, so such a state isn't ruled out.", "With the Fermi level less than 0.26 eV above the valence-band top its energy is below zero, so it would form until it had pushed the Fermi level back."]}, "run_times": {"this_property": ["Our DFT code, r²SCAN single point, 2 runs (6 atoms): 6 s (81 k-points) and 8 s (243 k-points) on 4 vCPUs.", "Our DFT code, r²SCAN single point with band energies, 5 runs (6 atoms): from 3 s (81 k-points, bands at 19 k-points) to 16 s (81 k-points, bands at 69 k-points) on 4 vCPUs, summing to 39 s.", "Our DFT code, HSE06 single point with band energies (6 atoms, 144 k-points, bands at 2 k-points): 47 s on 16 vCPUs (AMD EPYC).", "Our DFT code, r²SCAN DFPT Γ-point phonons, permittivity and Born charges with their ground state (6 atoms, 196 k-points, further k-points of its own for the field's response): 79 s on 4 vCPUs (AMD EPYC 9R45).", "pydefect, finite-size charge corrections, 8 runs: 2 s each on 4 vCPUs, summing to 16 s.", "Its runs, timed or not, include those on the perfect crystal, and any on an element, but not those behind its hull of competing phases."]}}